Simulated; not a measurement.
{"film": "amorphous In–Zn oxide (In:Zn = 5:1)", "defect": "two H in an oxygen vacancy", "method": "Plane-wave PAW DFT in VASP 6.6.1, with the potentials In_d, Ga_d_GW, Zn, O and H, at 450 eV, in a periodic amorphous cell of about 72 metal atoms, made self-consistent at the one k-point (¼, ¼, ¼). Each run begins with a rough one in PBEsol, which in a charged cell gives a BRMIX warning, as it starts from neutral atoms. Every run is a single point at a structure that r²SCAN relaxed in our DFT code, in a cell that a learned potential had quenched. A defect's structure is a minimum from a search about one site. It needn't be the lowest there, nor its charge the stable one. The cell has one defect for about 100 O, and a uniform background cancels any charge. Its O are matched to the perfect film's by the least movement, which also names any vacant site, and a distance from the defect is from the nearest of that site and its H. r²SCAN and LAK are meta-GGAs, and HSE06 is a screened hybrid. A quadrupole coupling, as NMR sees it, is C_Q = eQV_zz/h, where V_zz is the largest principal value in size of the electric field gradient at the nucleus, with the atoms at rest and no spin. η is that tensor's asymmetry, from 0 to 1, and near 1 the sign of C_Q means little. Q is 2.85783 for ²H, −25.58 for ¹⁷O, 772 for ¹¹⁵In, 107 for ⁷¹Ga and 122 for ⁶⁷Zn, in mb (Pyykkö, Mol. Phys. 116, 1328, 2018), the last good to 8%. The cores are frozen, so their polarisation is left out. The atoms described are any H, any hydroxyl's O, the nearest metal to any H on metal and, where electrons are trapped, the nearby metal or pair of metals whose spheres gain most s electrons in r²SCAN. Beside an H, those must also match the metals that hold the electrons in our DFT code. If that leaves no O or no metal, the most changed one is added, which is that within 4 Å whose 1s level the defect moves most, up or down. In, Ga and Zn count as bonded to O within 2.65, 2.35 and 2.5 Å, and to H within 2.45, 2.2 and 2.25, and H to O within 1.3.", "film's_making": "The film is modelled by 7 cubic, periodic and stoichiometric cells of 174 atoms, with no surface and no hydrogen of their own. A learned potential cooled each from a melt, at 30 K/ps from 1,900 to 700 K, at no pressure. Most compositions were cooled more slowly, but those like this one then tend to crystallise. 1 more of this film's cells was dropped for beginning to crystallise. r²SCAN relaxed the cells to zero pressure, though a cube keeps a shear stress of about 1 GPa, and aged them: it put a vacancy (neutral, and +2) or a proton at each O, or a hydride beside each metal atom, relaxed, undid that and relaxed again, and kept any form that was over 0.04 eV lower with no O–O or metal–metal bond. A wider search can still find lower ones. A sputtered or ALD film isn't made so, and its structure may differ.", "known_errors": "Against PySCF's r²SCAN with all electrons in 11 small molecules, the gradients at In, Ga and Zn were on average 10 to 12% too small with the usual potentials, and 2 to 4% with semicore ones, which free the next s and p shells. With either they were about 4% too small at O, and 3% too large at H. In four cells of amorphous InGaZnO₄, semicore potentials raised In's by 10%, Ga's by 9% and Zn's by 4%. No value here is corrected for that. In five defects' cells with the usual potentials, a cutoff of 600 eV or four k-points moved an element's in r²SCAN by under 1% on average. No larger cell was tried, and no second code has repeated a film.", "lab_check": "Against seven measured couplings of Zn, Ga and O in crystalline oxides and hydroxides, r²SCAN's median miss was 20%, which misses our bar of 15%, LAK's 20% and HSE06's 18%. r²SCAN's were 20 to 26% too small at three Ga, 43% at the one Zn, and up to 17% too large at three O. With semicore potentials, which we tried afterwards, its median miss was 18%. We found none at In or H, or in a film.", "series": "Quadrupole couplings: pairs of H in oxygen vacancies in amorphous In–Zn oxide (In:Zn = 5:1)", "cell": {"name": "cell 1, site 151", "atoms_with_no_defect": "In60 Zn12 O102", "side_Å": 13.3, "film's_density_g/cm³": 6.63}, "charge": "+2", "hydrogen_is": "one H on metal and a hydroxyl", "metals_about_the_vacant_site_in_the_perfect_film": "In4Zn", "atoms_within_4_Å_of_the_defect_or_described_below,_by_their_numbers_in_this_cell,_xyz_in_Å": "the vacant site: -0.57 0.33 0.33; H 173: 0.00 0.00 0.00; H 174: -0.22 2.74 -3.45; O 161: 0.06 1.83 -3.64; Zn 68: -0.39 -1.68 0.13; In 59: 0.19 0.91 -1.71; O 80: -0.73 3.61 -5.44; O 125: -0.72 2.90 -1.24; Zn 64: 1.66 2.20 -4.84; O 82: -2.06 0.39 -1.76; In 24: -1.35 1.56 -5.44; In 57: 0.90 0.29 2.49; O 109: 0.58 2.30 1.63; In 49: -3.22 -0.19 0.08; O 86: 0.23 -1.73 2.08; In 28: -1.27 2.97 0.81; O 132: -2.89 1.91 -4.11; O 169: 0.37 -1.03 -2.68; O 100: 2.40 3.99 -4.16; In 12: -2.87 2.40 -2.06; O 116: 2.64 0.54 1.35; In 10: -0.70 5.08 -1.59; O 123: -3.13 1.99 0.17; O 130: -2.20 -2.15 -0.53; O 148: 0.12 5.82 -3.35; O 144: -2.53 4.64 -2.58; Zn 69: 2.24 2.21 0.47; In 20: -1.99 5.15 -4.58; O 88: 2.17 1.81 -1.53; O 167: -0.95 0.22 3.57; O 118: 0.80 -3.18 -0.19; O 124: 0.62 1.00 -6.30; O 91: -3.18 -1.34 1.87; O 98: 2.99 -1.20 -1.49; Zn 71: -1.58 -1.04 -3.01; In 15: 1.22 5.58 -5.12; O 81: 2.47 0.43 -4.25; In 16: 3.20 3.66 -2.20; In 47: -1.65 -1.78 3.30; O 90: -1.15 -0.65 -4.98; O 149: -2.27 2.92 2.66; In 13: 3.78 -0.82 0.31; In 5: 1.69 -2.71 -2.24", "nuclei": [{"nucleus": "²H of atom 173", "is": "an H on metal", "neighbours_(and_how_many_O_each_metal_has)": "Zn at 1.73 Å (3 O), In at 1.95 Å (5 O); nearest O at 2.72 and 2.74 Å", "C_Q_MHz": {"r²SCAN": 0.044, "LAK": 0.045, "HSE06": 0.046}, "η": {"r²SCAN": 0.6, "LAK": 0.61, "HSE06": 0.59}}, {"nucleus": "²H of atom 174", "is": "a hydroxyl's H", "neighbours_(and_how_many_O_each_metal_has)": "nearest O at 0.966 and 2.24 Å; its O has Zn at 2.03 Å (5 O), In at 2.15 Å (5 O), In at 2.30 Å (6 O)", "C_Q_MHz": {"r²SCAN": 0.298, "LAK": 0.298, "HSE06": 0.3}, "η": {"r²SCAN": 0.01, "LAK": 0.01, "HSE06": 0.01}}, {"nucleus": "¹⁷O of atom 161", "is": "a hydroxyl's O", "neighbours_(and_how_many_O_each_metal_has)": "Zn at 2.03 Å (5 O), In at 2.15 Å (5 O), In at 2.30 Å (6 O); H at 0.966 Å", "from_the_defect_Å": 0.97, "in_the_perfect_film": "Zn at 1.93 Å (5 O), In at 2.07 Å (6 O), In at 2.12 Å (6 O), In at 2.59 Å (6 O)", "moved_from_there_Å": 0.51, "in_the_perfect_film_in_r²SCAN": {"C_Q_MHz": 3.51, "η": 0.78}, "C_Q_MHz": {"r²SCAN": -6.18, "LAK": -6.57, "HSE06": -6.14}, "η": {"r²SCAN": 0.4, "LAK": 0.34, "HSE06": 0.42}}, {"nucleus": "⁶⁷Zn of atom 68", "is": "the nearest metal to an H on metal", "neighbours": "O at 1.94, 1.98 and 2.05 Å; H at 1.73 Å; nearest metal Zn at 3.07 Å", "from_the_defect_Å": 1.73, "in_the_perfect_film": "O at 1.98, 2.04, 2.05, 2.17 and 2.24 Å; nearest metal In at 2.99 Å", "moved_from_there_Å": 0.21, "in_the_perfect_film_in_r²SCAN": {"C_Q_MHz": -18.5, "η": 0.55}, "C_Q_MHz": {"r²SCAN": 22.0, "LAK": 22.4, "HSE06": 22.3}, "η": {"r²SCAN": 0.28, "LAK": 0.26, "HSE06": 0.29}}], "other_atoms_within_4_Å": {"columns": "the atom (and its neighbours), its distance from the defect in Å, C_Q in MHz in the perfect film in r²SCAN, the same here in r²SCAN, LAK and HSE06, and η here in r²SCAN", "rows": ["In 59 (5 O and 1 H, was 6 O) 1.95 192 -105 -104 -109 0.64", "O 80 (In3) 2.24 2.07 2.78 2.61 2.96 0.61", "O 125 (In4) 2.27 -1.81 -1.81 -1.76 -1.88 0.71", "Zn 64 (5 O) 2.40 30.6 22.3 22.8 22.3 0.47", "O 82 (In3Zn) 2.57 3.09 2.52 2.30 2.65 0.72", "In 24 (6 O) 2.57 158 161 160 170 0.90", "In 57 (5 O, was 6 O) 2.61 -164 -214 -212 -227 0.23", "O 109 (In3Zn) 2.63 -1.43 -1.89 -1.76 -2.00 0.63", "In 49 (5 O, was 6 O) 2.71 -194 -145 -143 -155 0.97", "O 86 (In3Zn) 2.72 2.06 1.12 1.08 1.27 0.16", "In 28 (5 O, was 6 O) 2.77 273 214 213 226 0.86", "O 132 (In3) 2.87 5.03 5.19 4.76 5.50 0.23", "O 169 (In3Zn, was In2Zn2) 2.89 -2.27 -2.48 -2.33 -2.65 0.19", "O 100 (In3Zn) 2.99 2.04 -1.89 1.80 -2.03 0.99", "In 12 (6 O) 3.01 191 188 186 199 0.56", "O 116 (In2Zn) 3.02 4.92 4.95 4.55 5.18 0.46", "In 10 (5 O) 3.03 297 331 325 350 0.64", "O 123 (In4) 3.05 1.25 -1.36 -1.30 -1.42 0.82", "O 130 (In3Zn) 3.09 2.91 2.81 2.68 2.92 0.87", "O 148 (In4) 3.10 -4.26 -4.31 -3.98 -4.55 0.82", "O 144 (In3Zn) 3.12 2.16 1.84 1.61 1.99 0.80", "Zn 69 (4 O) 3.19 23.4 -22.5 -22.8 -23.6 0.70", "In 20 (6 O) 3.20 -204 -166 -164 -175 0.26", "O 88 (In3Zn) 3.20 -2.74 -3.04 -2.89 -3.21 0.67", "O 167 (In3Zn) 3.26 1.90 -1.63 -1.52 -1.69 0.92", "O 118 (In2Zn2) 3.28 1.84 1.70 1.65 -1.81 0.99", "O 124 (In4Zn) 3.44 -1.27 -2.07 -1.97 -2.13 0.64", "O 91 (In3Zn) 3.46 -3.14 -3.23 -3.07 -3.41 0.73", "O 98 (In3) 3.55 5.77 5.69 5.23 6.00 0.55", "Zn 71 (4 O) 3.56 -14.2 18.4 18.8 19.0 0.73", "In 15 (5 O) 3.60 -279 -256 -255 -272 0.22", "O 81 (In3Zn) 3.63 -3.00 -2.70 -2.52 -2.90 0.12", "In 16 (6 O) 3.76 211 209 206 221 0.64", "In 47 (5 O) 3.80 -232 -274 -272 -290 0.89", "O 90 (In3Zn) 3.83 -1.83 1.54 1.48 1.64 0.79", "O 149 (In3Zn) 3.88 1.51 -1.67 -1.66 -1.66 0.62", "In 13 (4 O) 3.88 310 319 316 337 0.88", "In 5 (6 O) 3.90 -186 -163 -162 -172 0.29"]}, "run_times": ["r²SCAN ground state, with core levels and field gradients, in VASP, 2 runs (174 to 175 atoms): 629 to 740 s each on 16 vCPUs (AMD EPYC).", "LAK ground state, with core levels and field gradients, in VASP (175 atoms): 780 s on 16 vCPUs (AMD EPYC).", "HSE06 ground state, with core levels and field gradients, in VASP (175 atoms): 3,523 s on 16 vCPUs (AMD EPYC)."]}